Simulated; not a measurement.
{"formula": "Fr3Mn2Cl7", "space_group": "I4/mmm", "property": "orbital make-up of the electronic states", "method": {"name": "r²SCAN+U+rVV10 (U = 1.7 eV on Mn), with Löwdin's projections of the states", "program": "our DFT code", "known_error": "In our tests on eleven compounds of Cr to Ni, VASP's U, which acts on other orbitals than our DFT code's, gave the d states 1 to 9 points more of the valence edge, in one made the lowest empty state another band's, and moved the d states' centre up by up to 0.4 eV and the anion's p down by up to 0.6 in the five where those were compared, while another choice of orbitals often changes a share by 10 to 60% of itself."}, "notes": ["Our DFT code projects the states on free atoms' orbitals, made orthogonal by Löwdin's method, and our own script averages over energy, so counts and shares are approximate.", "A shell's centre is the mean energy of the middle 80% of its filled states, over all its element's atoms, and its marks are the means around their 10% and 90% points. Its count includes its share of the bonds, so a formally empty shell has one too.", "Energies are from the valence-band top, and states are counted down to −12 eV, or −17 for Cl 3p. A shell may have gaps between its marks, so its centre is a mean and needn't be a level. Weight in a distant band can pull a mark far out, and the centre too.", "The U lowers the filled states of the shell that it acts on and raises the empty ones, so these figures depend on its size.", "The shares of the highest filled and the lowest empty state are means over any states that are degenerate with them. Those within 0.3 eV can differ, since a flatter band nearby can outweigh that state.", "The rest of the states lies in shells that aren't named, such as most elements' outer s, or in no orbital, as between the atoms. At the lowest empty state it is so large that the named shells are a poor description. Most metals' empty p shells aren't projected on, so their neighbours' counts and shares take in part of that weight.", "The values leave out spin–orbit coupling.", "The remaining notes are on the crystal's structure and ground state.", "Nearly all the compounds of Fr from which the hull is built are copies of like elements' compounds, so a missing competing phase is likelier than usual.", "In our tests on five chlorides and bromides, the gap in r²SCAN with a U was up to 1.5 eV too narrow.", "r²SCAN+U+rVV10 can choose the wrong magnetic order, or give one to a crystal that really has none."], "structure": {"cell": {"a": 5.141, "c": 27.34}, "sites": [["Fr", "2a", 0, 0, 0], ["Fr", "4e", 0, 0, 0.1839], ["Mn", "4e", 0, 0, 0.4055], ["Cl", "2b", 0, 0, 0.5], ["Cl", "4e", 0, 0, 0.3138], ["Cl", "8g", 0, 0.5, 0.0931]], "relaxed_in": "r²SCAN+U+rVV10 (U = 1.7 eV on Mn)", "starting_structure": "a guess, made by putting other elements into another crystal's structure, with its cell estimated from like compounds, by learned potentials and a fit to DFT's volumes"}, "values": {"filled_shells": {"Mn 3d": {"electrons_per_atom": 5.2, "centre_eV": -2.48, "lower_mark_eV": -3.7, "upper_mark_eV": -0.5}, "Cl 3p": {"electrons_per_atom": 5.7, "centre_eV": -1.59, "lower_mark_eV": -3.6, "upper_mark_eV": -0.6}}, "shares_within_0.3_eV_of_the_valence_band_top_percent": {"Cl 3p": 64, "Mn 3d": 33, "the rest": 3}, "shares_within_0.3_eV_of_the_conduction_band_bottom_percent": {"Mn 3d": 60, "Cl 3p": 3, "the rest": 37}, "shares_of_the_highest_filled_state_percent": {"Cl 3p": 65, "Mn 3d": 32, "the rest": 3}, "shares_of_the_lowest_empty_state_percent": {"Cl 3p": 2, "Mn 3d": 2, "the rest": 96}}, "ground_state": {"method": "r²SCAN+U+rVV10", "program": "our DFT code", "energy_above_hull_meV_per_atom": 6, "magnetic_order": "antiferromagnetic"}, "run_times": {"this_property": ["Our DFT code, r²SCAN+U+rVV10 single point with density of states (24 atoms, 4×4×4 k-mesh, 8×8×8 k-mesh for the density of states, spin-polarised): 4.8 min on 16 vCPUs (Intel Xeon)."]}}